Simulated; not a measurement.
{"formula": "Sr2VO4", "space_group": "Pna2_1", "property": "a calculation that gave no result", "of": {"calculation": "the dielectric response"}, "method": {"name": "the dielectric response, for the crystal as relaxed in r²SCAN+U (U = 1 eV on V)", "program": "dft"}, "notes": ["Perturbation theory here doesn't take r²SCAN+U with spin. So this calculation moves atoms for the vibrations and the Born charges, and takes the electronic permittivity from HSE06, or failing that from PBEsol. It also repeats the whole in PBEsol, for comparison.", "The remaining notes are on the crystal's structure and ground state.", "r²SCAN+U can choose the wrong magnetic order, or give one to a crystal that really has none.", "A U can give moments to a compound with one d electron that really has none, as it does the metal SrVO₃, and VO₂, whose ions really pair."], "caution": "The crystal's structure or ground state is in some doubt; see the notes after the results.", "structure": {"cell": {"a": 14.03, "b": 5.805, "c": 10.136}, "sites": [["Sr", "4a", 0.0493, 0.2311, 0], ["Sr", "4a", 0.1205, 0.1903, 0.3569], ["Sr", "4a", 0.1301, 0.7292, 0.778], ["Sr", "4a", 0.2049, 0.6919, 0.1333], ["V", "4a", 0.0283, 0.2754, 0.6471], ["V", "4a", 0.2227, 0.6974, 0.4886], ["O", "4a", 0.0273, 0.4695, 0.2174], ["O", "4a", 0.012, 0.0647, 0.7693], ["O", "4a", 0.046, 0.7837, 0.0047], ["O", "4a", 0.1384, 0.3854, 0.5845], ["O", "4a", 0.1222, 0.8641, 0.5362], ["O", "4a", 0.2089, 0.4501, 0.9251], ["O", "4a", 0.1992, 1.14, 0.1315], ["O", "4a", 0.2426, 0.5074, 0.3535]], "relaxed_in": "r²SCAN+U (U = 1 eV on V)", "starting_structure": "a calculated one from the Materials Project"}, "ground_state": {"method": "r²SCAN+U", "program": "dft", "energy_above_hull_meV_per_atom": 8, "magnetic_order": "antiferromagnetic"}, "notes_on_the_results": {"notes": ["It was stopped before it finished.", "The remaining notes are on the crystal's structure and ground state.", "The crystal's relaxation moved far from the starting structure.", "Another structure of this formula, a measured one (COD 1008477) in space group I4/mmm, lies 8 meV per atom below the crystal."]}, "run_times": {"this_calculation": ["r²SCAN+U finite-difference Γ-point phonons with their ground state, unfinished (56 atoms, 36 k-points, spin-polarised): 7.5 h on 16 vCPUs (AMD EPYC)."]}}